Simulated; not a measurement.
{"material": "amorphous SiO₂/largely crystalline HfO₂ with an oxide layer of 75% Ac and 25% Sr", "family": "dipole layers between amorphous silica and largely crystalline hafnia", "design": {"dopant": "Ac", "codopant": "Sr", "share": 25}, "added_cations_1e14_per_cm2": {"Ac": 5.44, "Sr": 1.81}, "method": "Learned potentials made this structure. NEP89 quenched the two films, and PET-MAD relaxed them, and then, with every mass set to 25 u, melted the middle of the stack at 5000 K, held it at 3200 K for 4.5 ps, cooled it to 1400 K in 9 ps and then to 100 K, and relaxed it. r²SCAN at 500 eV (PAW, Γ point, dipole correction) then relaxed it for up to 12 steps, towards 0.12 eV/Å. Atoms tagged 0 stayed where the potentials put them, and those tagged 2 moved as one body. The undoped stacks' and crystalline oxides' values were calculated beforehand in the DFT code, with the same PAW files. A threshold shift is the vacuum step of a blank, which is the same stack with a layer of HfO₂, less this stack's.", "check_against_measurements": "This method missed its check: for six elements, differences between mean shifts were 0.32 V off, where 0.25 was allowed and predicting no change gives 0.44. That supports a large change's direction, and not its size. The other quantities are unchecked. No measured shift was compared for Ac. Measured with Sr alone, in other stacks: the most negative of five caps of unknown dose (Kirsch et al., Applied Physics Letters, 2008), whose shifts were 0.25 to 0.6 V in size (Sivasubramani et al., VLSI Symposium 2007).", "limits": "There is no silicon channel, gate metal or fixed charge, and the layer was put at the interface by hand. The potentials have no explicit long-range electrostatics. PET-MAD's energies favour large dipoles more than r²SCAN's do, so it probably exaggerates differences between layers. The slab's free faces can set its gap. The melt's height is fixed by an assumed volume for each oxide, which the added thickness mostly repeats.", "note": "This is one small glass. Its step scatters from glass to glass by 0.6 to 1.2 V, depending on the layer, so only the mean of many is a prediction. A state's shares are as the DFT code divides it among the atoms, and another division would give other shares.", "zero_of_the_shifts": "The blank only adds HfO₂ to HfO₂, which should shift nothing, yet its vacuum step lies 0.26 ± 0.05 V from that of the stack with no layer, for an unknown cause. So the zero of these shifts is unsure by about that much, and those from the blank were mostly more negative than the measured ones.", "threshold_shift_of_all_cells_V": {"mean": -0.721, "standard_error": 0.079, "cells": 128, "mean_from_the_stack_with_no_layer": -0.456}, "r2SCAN": {"vacuum_step_hafnia_less_silica_eV": 0.242, "slab_gap_eV": 3.773, "highest_filled_state_shares": {"O": 0.96, "Si": 0.0, "Hf": 0.04, "Ac": 0.0, "Sr": 0.0}, "lowest_empty_state_shares": {"O": 0.71, "Si": 0.23, "Hf": 0.02, "Ac": 0.03, "Sr": 0.01}, "threshold_shift_V": -1.24, "largest_force_left_eV_per_angstrom": 0.114, "dopants": {"Ac": {"effective_coordination_number": 5.47, "oxygen_bond_angstrom": 2.532, "share_of_its_oxygens_on_Si": 0.27, "share_of_its_oxygens_on_Hf": 0.77}, "Sr": {"effective_coordination_number": 5.1, "oxygen_bond_angstrom": 2.517, "share_of_its_oxygens_on_Si": 0.55, "share_of_its_oxygens_on_Hf": 0.64}}, "Si_O_Si_bridges": 43, "oxygens_on_one_Si": 10, "O_O_bonds": 0}, "structure_from_the_learned_potentials": {"cell_angstrom": [10.5, 10.5, 30.0], "elements": "O O Si Si Si Si O Si O O O Si O O O O O O O O Si Si Si Si O O O O O O O Si O O O O O O Si O Si O O O Si Si Si Si O O Si Si Si O O O Si O O O O O O Si Si Si O O O O O O Hf O O O Hf O Hf O O Hf Hf O Hf O O O O Hf O Hf Hf O O O O O O O O O O O O O O O O Hf O O Hf Hf O Hf O O O O Hf Hf Hf O Hf Hf Hf Hf O O O O O O Hf O O O O Hf Hf O O Hf Ac O Ac Ac Ac O Ac Ac Sr O Sr O O O O O O O O", "tags": "0100001111100111010100100100001000100110110110111110111110110001001100001121112222212221222111221122212121111112122221121212122112112221121121211111111111111111111", "positions_angstrom": [[1.488, 1.186, 7.072], [3.796, 1.227, 10.338], [5.208, 3.607, 6.416], [2.001, 6.512, 8.637], [0.108, 1.765, 7.766], [2.524, 10.424, 6.846], [10.299, 2.935, 11.566], [8.204, 0.279, 12.065], [3.336, 3.114, 12.015], [9.219, 7.464, 12.539], [8.13, 1.126, 13.419], [10.142, 4.735, 8.066], [2.964, 9.984, 8.365], [0.469, 5.419, 11.547], [5.245, 9.48, 9.908], [0.544, 1.082, 14.662], [0.076, 7.246, 5.272], [7.506, 8.164, 10.411], [6.92, 10.474, 6.284], [7.635, 7.723, 14.57], [5.449, 0.636, 6.618], [6.545, 5.991, 6.557], [4.081, 4.519, 11.691], [3.738, 6.014, 6.281], [5.057, 3.62, 8.032], [6.796, 4.393, 10.222], [7.717, 6.801, 5.802], [5.443, 2.107, 5.939], [2.614, 6.814, 5.448], [1.752, 9.341, 5.914], [2.143, 7.013, 10.152], [5.653, 4.68, 9.095], [9.348, 0.839, 7.257], [1.266, 7.563, 7.641], [10.01, 6.412, 14.863], [9.539, 5.99, 7.246], [3.376, 6.123, 7.866], [7.544, 9.338, 12.594], [9.799, 4.411, 11.047], [9.103, 8.836, 6.387], [7.758, 7.835, 11.953], [0.289, 1.622, 9.381], [10.342, 3.314, 7.286], [9.749, 0.294, 11.51], [6.904, 4.976, 11.733], [9.23, 7.217, 6.201], [3.214, 1.516, 11.832], [9.193, 7.63, 14.194], [4.374, 4.885, 10.129], [9.365, 4.451, 9.495], [0.232, 1.466, 10.987], [4.172, 0.146, 9.243], [1.76, 6.486, 11.657], [8.485, 4.605, 12.046], [10.411, 3.984, 18.367], [1.51, 7.702, 12.619], [1.39, 4.266, 17.656], [7.96, 9.428, 8.481], [1.638, 1.073, 11.692], [7.327, 0.404, 10.672], [6.523, 4.466, 5.99], [3.907, 4.44, 5.853], [3.986, 0.092, 6.098], [6.916, 9.555, 9.772], [1.427, 7.761, 6.024], [8.323, 10.082, 7.055], [6.771, 6.546, 12.168], [4.47, 0.247, 16.189], [5.176, 6.732, 6.09], [1.083, 5.178, 8.677], [6.45, 5.825, 8.208], [5.37, 0.556, 8.238], [7.406, 0.919, 20.567], [7.681, 6.56, 17.373], [7.452, 4.165, 22.905], [4.324, 8.328, 14.793], [9.513, 2.01, 18.317], [9.606, 4.91, 20.986], [7.452, 7.946, 24.284], [0.457, 6.699, 22.703], [3.952, 4.17, 22.915], [5.702, 5.281, 23.189], [3.95, 7.949, 24.29], [2.418, 10.412, 21.045], [5.702, 0.037, 23.197], [0.452, 4.17, 22.915], [9.202, 1.4, 24.677], [9.134, 0.009, 21.115], [2.201, 1.405, 24.684], [3.952, 2.701, 24.308], [5.702, 1.402, 24.675], [7.115, 2.954, 16.251], [6.206, 3.799, 19.214], [7.811, 3.922, 17.903], [2.202, 9.097, 24.721], [2.202, 3.849, 24.728], [1.966, 8.935, 16.328], [2.479, 3.124, 18.018], [9.198, 3.845, 24.726], [0.455, 9.424, 22.905], [3.944, 1.452, 22.722], [5.121, 7.586, 19.764], [2.2, 6.654, 24.668], [1.309, 4.182, 16.035], [7.45, 1.447, 22.719], [2.52, 7.977, 19.782], [5.974, 2.51, 20.605], [8.788, 2.589, 20.212], [9.239, 2.426, 16.233], [3.906, 8.773, 16.624], [9.287, 7.388, 19.207], [3.94, 6.7, 22.704], [6.967, 7.724, 18.823], [0.454, 7.947, 24.289], [5.704, 9.093, 24.716], [2.202, 0.043, 23.202], [7.452, 9.42, 22.898], [5.424, 2.386, 17.764], [9.875, 0.128, 17.419], [3.95, 9.424, 22.905], [3.513, 6.364, 19.026], [0.452, 2.7, 24.309], [8.925, 5.412, 19.195], [9.203, 6.65, 24.657], [0.137, 3.081, 21.049], [9.202, 5.281, 23.189], [2.202, 5.287, 23.193], [4.068, 9.225, 20.487], [5.599, 10.458, 21.137], [5.705, 3.847, 24.727], [7.587, 1.384, 18.523], [4.257, 10.232, 18.772], [5.7, 6.653, 24.655], [0.454, 1.452, 22.722], [7.452, 2.698, 24.305], [7.064, 5.609, 19.814], [7.174, 9.662, 19.277], [9.201, 9.09, 24.714], [1.93, 3.854, 20.89], [9.384, 0.483, 15.478], [9.203, 0.037, 23.198], [4.423, 4.629, 19.446], [7.45, 6.693, 22.701], [6.082, 0.223, 17.718], [1.846, 9.563, 13.946], [7.152, 0.846, 15.965], [10.034, 3.99, 14.423], [0.394, 9.488, 20.001], [3.53, 2.47, 15.977], [7.825, 4.335, 14.997], [3.428, 2.2, 20.211], [6.151, 6.238, 15.53], [0.141, 7.518, 16.926], [9.884, 9.03, 14.748], [5.865, 10.127, 14.198], [0.59, 1.59, 19.614], [3.04, 5.622, 12.235], [5.54, 4.427, 12.47], [3.781, 0.71, 13.087], [4.169, 6.804, 17.251], [6.058, 8.729, 17.167], [5.357, 3.786, 15.575], [1.71, 5.778, 18.167]]}, "structure_after_r2SCAN": {"cell_angstrom": [10.5, 10.5, 30.0], "elements": "O O Si Si Si Si O Si O O O Si O O O O O O O O Si Si Si Si O O O O O O O Si O O O O O O Si O Si O O O Si Si Si Si O O Si Si Si O O O Si O O O O O O Si Si Si O O O O O O Hf O O O Hf O Hf O O Hf Hf O Hf O O O O Hf O Hf Hf O O O O O O O O O O O O O O O O Hf O O Hf Hf O Hf O O O O Hf Hf Hf O Hf Hf Hf Hf O O O O O O Hf O O O O Hf Hf O O Hf Ac O Ac Ac Ac O Ac Ac Sr O Sr O O O O O O O O", "tags": "0100001111100111010100100100001000100110110110111110111110110001001100001121112222212221222111221122212121111112122221121212122112112221121121211111111111111111111", "positions_angstrom": [[1.488, 1.186, 7.072], [3.753, 1.19, 10.344], [5.208, 3.607, 6.416], [2.001, 6.512, 8.637], [0.108, 1.765, 7.766], [2.524, 10.424, 6.846], [10.145, 2.9, 11.529], [8.077, 0.295, 12.068], [3.233, 3.114, 11.903], [9.048, 7.443, 12.524], [8.033, 1.185, 13.39], [10.142, 4.735, 8.066], [2.964, 9.984, 8.365], [0.446, 5.361, 11.509], [5.222, 9.468, 9.886], [0.248, 0.998, 14.739], [0.076, 7.246, 5.272], [7.483, 8.208, 10.423], [6.92, 10.474, 6.284], [7.251, 7.56, 14.302], [5.449, 0.636, 6.618], [6.545, 5.991, 6.557], [4.026, 4.503, 11.649], [3.738, 6.014, 6.281], [5.057, 3.62, 8.032], [6.767, 4.278, 10.192], [7.717, 6.801, 5.802], [5.443, 2.107, 5.939], [2.614, 6.814, 5.448], [1.752, 9.341, 5.914], [2.124, 6.998, 10.148], [5.653, 4.68, 9.095], [9.348, 0.839, 7.257], [1.266, 7.563, 7.641], [9.62, 6.271, 14.88], [9.539, 5.99, 7.246], [3.376, 6.123, 7.866], [7.357, 9.38, 12.577], [9.735, 4.41, 11.035], [9.103, 8.836, 6.387], [7.58, 7.838, 11.986], [0.232, 1.598, 9.368], [10.342, 3.314, 7.286], [9.638, 0.262, 11.507], [6.827, 4.942, 11.684], [9.23, 7.217, 6.201], [3.104, 1.505, 11.81], [8.868, 7.498, 14.179], [4.365, 4.916, 10.101], [9.334, 4.469, 9.469], [0.112, 1.438, 10.976], [4.172, 0.146, 9.243], [1.704, 6.451, 11.647], [8.411, 4.633, 12.014], [9.934, 3.831, 18.374], [1.369, 7.653, 12.585], [0.918, 4.092, 17.663], [7.96, 9.428, 8.481], [1.532, 1.075, 11.645], [7.262, 0.447, 10.633], [6.523, 4.466, 5.99], [3.907, 4.44, 5.853], [3.986, 0.092, 6.098], [6.898, 9.571, 9.77], [1.427, 7.761, 6.024], [8.323, 10.082, 7.055], [6.596, 6.518, 11.958], [4.045, 0.09, 16.109], [5.176, 6.732, 6.09], [1.083, 5.178, 8.677], [6.45, 5.825, 8.208], [5.37, 0.556, 8.238], [6.866, 0.735, 20.536], [7.208, 6.386, 17.304], [6.882, 3.95, 22.878], [3.883, 8.217, 14.776], [9.025, 1.85, 18.319], [9.045, 4.76, 20.943], [6.883, 7.731, 24.256], [-0.112, 6.484, 22.675], [3.383, 3.956, 22.887], [5.133, 5.066, 23.161], [3.381, 7.734, 24.262], [1.904, 10.218, 21.01], [5.133, -0.178, 23.169], [-0.117, 3.955, 22.887], [8.632, 1.185, 24.649], [8.566, -0.179, 21.098], [1.632, 1.19, 24.657], [3.382, 2.486, 24.28], [5.133, 1.187, 24.647], [6.675, 2.815, 16.176], [5.715, 3.624, 19.157], [7.331, 3.752, 17.858], [1.633, 8.882, 24.693], [1.632, 3.634, 24.7], [1.556, 8.806, 16.309], [1.977, 2.934, 18.049], [8.629, 3.63, 24.698], [-0.115, 9.209, 22.877], [3.375, 1.237, 22.694], [4.632, 7.424, 19.73], [1.631, 6.44, 24.64], [0.89, 4.018, 16.04], [6.881, 1.232, 22.692], [2.018, 7.817, 19.686], [5.456, 2.348, 20.554], [8.252, 2.425, 20.199], [8.809, 2.284, 16.235], [3.476, 8.63, 16.644], [8.753, 7.253, 19.151], [3.371, 6.485, 22.676], [6.486, 7.566, 18.754], [-0.116, 7.732, 24.262], [5.135, 8.878, 24.688], [1.633, -0.172, 23.174], [6.883, 9.205, 22.87], [4.962, 2.2, 17.702], [9.446, -0.012, 17.424], [3.381, 9.209, 22.877], [3.056, 6.196, 18.988], [-0.118, 2.485, 24.281], [8.416, 5.27, 19.121], [8.634, 6.435, 24.629], [-0.393, 2.958, 21.006], [8.633, 5.066, 23.161], [1.632, 5.072, 23.166], [3.547, 9.058, 20.403], [5.042, 10.295, 21.1], [5.136, 3.632, 24.699], [7.117, 1.202, 18.485], [3.775, 9.993, 18.652], [5.131, 6.438, 24.627], [-0.116, 1.237, 22.694], [6.882, 2.483, 24.277], [6.552, 5.458, 19.726], [6.63, 9.504, 19.237], [8.631, 8.875, 24.687], [1.403, 3.763, 20.927], [9.051, 0.369, 15.488], [8.634, -0.178, 23.17], [3.94, 4.453, 19.406], [6.881, 6.479, 22.673], [5.628, 0.08, 17.636], [1.589, 9.507, 13.956], [6.761, 0.687, 15.885], [9.635, 3.771, 14.411], [-0.137, 9.315, 19.997], [3.055, 2.318, 15.977], [7.394, 4.156, 14.91], [2.919, 2.055, 20.252], [5.691, 6.098, 15.436], [-0.236, 7.381, 16.917], [9.487, 8.905, 14.79], [5.517, 9.914, 14.187], [0.077, 1.447, 19.63], [3.015, 5.624, 12.213], [5.478, 4.358, 12.425], [3.615, 0.702, 13.083], [3.738, 6.645, 17.224], [5.643, 8.574, 17.076], [4.917, 3.688, 15.571], [1.253, 5.606, 18.146]]}, "run_times": ["melt and quench of 2 cells with the learned potential PET-MAD, 64 runs (163 atoms): 2,123 to 6,211 s each on 4 vCPUs (AMD EPYC, Intel Xeon).", "r²SCAN relaxation, 128 runs (163 atoms): 343 to 2,501 s each on 16 vCPUs (AMD EPYC, Intel Xeon).", "HSE06 single point, 4 runs (163 atoms): 776 to 2,224 s each on 16 vCPUs (AMD EPYC, Intel Xeon)."]}